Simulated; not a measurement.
{"formula": "LiMnSb", "space_group": "P4/nmm", "property": "magnetic ordering temperature, exchange couplings and magnons", "method": {"name": "r²SCAN linear response, with a classical Monte Carlo", "program": "The DFT code and UppASD 6.0.2"}, "notes": ["The spins are turned slightly, with all the electrons free to relax, and the energy is mapped on E = −Σ J e·e over pairs of unit vectors, so a positive J favours parallel spins.", "The magnons are from linear spin-wave theory without anisotropy.", "The Curie–Weiss temperature is much rougher than an ordering temperature, and can have the wrong sign where couplings compete.", "A coupling's neighbours are the number of such pairs that an atom of its first site has, on average.", "With the same couplings, quantum spins S would have mean-field and Curie–Weiss temperatures (S + 1)/S times as large as these classical ones.", "The values leave out spin–orbit coupling.", "The remaining notes are on the crystal's structure and ground state.", "r²SCAN can choose the wrong magnetic order, or give one to a crystal that really has none."], "caution": "Some of these results are doubtful; see the notes after them.", "values": {"neel_temperature_K": 206, "mean_field_temperature_K": 721, "curie_weiss_temperature_K": -1520, "model_keeps_the_order": true, "magnon_bandwidth_meV": 79, "fastest_magnon_speed_km_per_s": 24, "slowest_magnon_speed_km_per_s": 3.4, "mean_spins_with_what_they_induce_μB": {"Mn": 4.7}, "chief_couplings": [{"pair": "Mn–Mn", "distance_Å": 3.2, "neighbours": 4, "spins": "opposed", "J_meV": -71.2}, {"pair": "Mn–Mn", "distance_Å": 4.52, "neighbours": 4, "spins": "parallel", "J_meV": -24.8}, {"pair": "Mn–Mn", "distance_Å": 7.15, "neighbours": 8, "spins": "opposed", "J_meV": -0.26}, {"pair": "Mn–Mn", "distance_Å": 9.2, "neighbours": 8, "spins": "opposed", "J_meV": -0.37}]}, "structure": {"origin_choice": 2, "cell": {"a": 4.522, "c": 6.615}, "sites": [["Li", "2a", 0.75, 0.25, 0], ["Mn", "2b", 0.75, 0.25, 0.5], ["Sb", "2c", 0.25, 0.25, 0.2597]], "relaxed_in": "r²SCAN", "starting_structure": "a calculated one from the Materials Project"}, "ground_state": {"method": "r²SCAN", "program": "dft", "energy_above_hull_meV_per_atom": 20, "magnetic_order": "antiferromagnetic"}, "notes_on_the_results": {"notes": ["In this calculation it is an insulator.", "All of one atom's couplings add up to: Mn +186 meV. In such a sum each counts as positive where it favours this order. The model fades them out between 7 and 14 Å, and each sum is of the faded ones, though the chief couplings are given whole. In the model, parallel spins lie 289 meV per spin above this order, with the structure held.", "In the model this order is stable against every small turn, so no spiral, canting or other order lies lower.", "In one direction its order has next to no stiffness, since its layers or chains are hardly coupled or since couplings cancel, and a lone layer or chain of such spins never quite orders. So the Monte Carlo's figure is only an estimate: the temperature at which the order spreads across the finite sample that was simulated, or across one of its layers. Whether and where the real crystal orders would depend on its anisotropy and on quantum fluctuations, which are left out. Couplings that oppose this order cancel 36% of those that favour it. The Monte Carlo's figure is sensitive to errors in that share.", "The response is on a k-mesh of 128 points, with a smearing of 0.05 eV.", "For Cr, Mn, Fe and Ni, r²SCAN's couplings are usually too strong (judging by Alaei et al., arXiv:2504.15764). Classical spins order too low, which partly hides that in the temperature.", "The remaining notes are on the crystal's structure and ground state.", "The crystal lies 20 meV per atom above another structure of this formula, one from our own calculations in space group P4/nmm too but with its atoms arranged differently.", "Without a U, the gap in r²SCAN of a compound with moments on an open d shell can be several times too narrow."]}, "run_times": {"this_property": ["r²SCAN single point (12 atoms, 50 k-points, spin-polarised, light settings): 8 s on 4 vCPUs (AMD EPYC).", "r²SCAN single point with exchange couplings (12 atoms, 128 k-points, spin-polarised): 8.8 min on 16 vCPUs (Intel Xeon).", "UppASD, classical Heisenberg Monte Carlo temperature scan with the model's ground state and spin waves (4 spins and 336 couplings per cell, supercells of some thousands of spins): 3.5 min on 2 vCPUs (AMD EPYC).", "Together these used 2.5 vCPU-hours."]}}